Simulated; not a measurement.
{"formula": "RhSi3P3", "space_group": "P2_1", "property": "second-order optical susceptibility", "method": {"name": "r²SCAN perturbation theory to third order, for the electrons at low frequency with the ions held", "program": "The DFT code, with our own scripts for the figures over directions", "known_error": "In our tests on CdTe, ZnGeP₂, GaAs and ZnO, whose gaps in r²SCAN are under 1.5 eV, the largest entries were 1.2, 1.2, 1.35 and 3.2 times those measured with infrared light (ZnO's by Zu et al., arXiv:2304.14532), and a smaller entry was far rougher."}, "notes": ["The response has local fields but no excitons, and keeps r²SCAN's own gap, which is about 1.5 eV on its k-mesh, though a mesh can miss the band edges.", "d is half of χ⁽²⁾, in Voigt's notation with x, y and z along a, b and c. Symmetry, and Kleinman's at low frequency, gives the entries that aren't listed, and all change sign in the inverted crystal.", "A powder's d is Kurtz and Perry's root mean square over orientations, which ignores phase matching. The largest d is a size, without its sign.", "The remaining notes are on the crystal's structure and ground state.", "The gap in r²SCAN is typically 20 to 30% too narrow, by our tests."], "caution": "The crystal's structure or ground state is in some doubt; see the notes after the results.", "structure": {"cell": {"a": 6.065, "b": 5.865, "c": 13.061, "beta": 90.02}, "sites": [["Rh", "2a", 0.012, 0, 0.3795], ["Rh", "2a", 0.4849, 0.0705, 0.8796], ["Si", "2a", 0.0626, 0.531, 0.9299], ["Si", "2a", 0.0849, 0.3751, 0.4515], ["Si", "2a", 0.1604, 0.5019, 0.1821], ["Si", "2a", 0.3739, 0.9655, 0.715], ["Si", "2a", 0.3719, 0.9456, 0.4279], ["Si", "2a", 0.4683, 0.9487, 0.1727], ["P", "2a", 0.0305, 0.1123, 0.6747], ["P", "2a", 0.1133, 0.1436, 0.9267], ["P", "2a", 0.1304, 0.1136, 0.2111], ["P", "2a", 0.3589, 0.5785, 0.6814], ["P", "2a", 0.4034, 0.6869, 0.9476], ["P", "2a", 0.4386, 0.5535, 0.4301]], "relaxed_in": "r²SCAN", "starting_structure": "a guess, made by putting other elements into another crystal's structure, and relaxing or resizing it with learned potentials"}, "values": {"powder_d_pm_per_V": 28.4, "largest_d_with_pump_and_harmonic_polarised_alike_pm_per_V": 49.2, "light_polarised_for_that_d": "along b", "d_pm_per_V": {"d22": 49.2, "d14": 23.8, "d23": -5.71, "d16": -4.74}, "refractive_indices_for_light_polarised": {"at θ = 82° from z and φ = 0° from x": 3.825, "along b": 3.85, "at θ = 8° from z and φ = 180° from x": 3.921}, "miller_ratio_pm_per_V": 0.01}, "ground_state": {"method": "r²SCAN", "program": "dft", "energy_above_hull_meV_per_atom": 26, "magnetic_order": "none"}, "notes_on_the_results": {"notes": ["Miller's ratio is the powder's d over the cube of the mean linear susceptibility. The run bounds its own numerical error at 0.07 pm/V in an entry of d.", "The remaining notes are on the crystal's structure and ground state.", "The crystal lies 26 meV per atom above another structure of this formula, one from our own calculations in space group Cm."]}, "run_times": {"this_property": ["r²SCAN DFPT Raman tensors and χ⁽²⁾ with their ground state (28 atoms, 32 k-points, 108-point k-mesh for the density and further k-points of its own for the field's response): 28 min on 16 vCPUs (Intel Xeon)."]}}